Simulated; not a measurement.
{"property": "segregation of a dopant, solute or vacancy to a planar fault", "host": "Al", "host_structure": "fcc", "fault": "coherent twin boundary on (1 1 1)", "guest": "Re on a site of Al", "series": ["Guests on sites of Al at the coherent twin boundary on (1 1 1) in fcc Al"], "definition": "A segregation energy is that of the cell with the guest at a site, less that with it at the reference, 9.2 Å from the fault's middle. A negative one means that the fault binds the guest.", "method": "r²SCAN in VASP 6.6.1, with plane waves and PAW, in a fixed periodic cell of 192 sites, in which the faults lie 18 Å apart and the guest 9.8 Å from its images. The learned potential PET-MAD, which knows no charge, relaxed 15 starts, with the guest or its neighbours pushed off each site. r²SCAN relaxed every atom, from each ideal site, with no shake to break a start's symmetry. It took the PAW files Al and Re_pv, and our own optimiser moved the atoms. Any Bader charges are critic2's, on VASP's grid, and any moments are within the PAW spheres. The plane waves had a cutoff of 350 eV, with Gaussian smearing of 0.2 eV, and energies are taken to zero width. It was relaxed on 4×4×1 k-points, and its energy is on 10×10×2. Each final structure was run with and without spin, on the coarser mesh, and the lower state kept. PBEsol and RPBE repeated the main sites as single points on r²SCAN's structures, at 350 and 350 eV. The structures were scaled by 1.007 for PBEsol and 1.018 for RPBE, which brings the pure host to that functional's own volume. There is no spin–orbit coupling, and no vibration or temperature. Neighbours are listed out to 3.44 Å, or to 1.22 times the nearest one's distance if that is more. The clean fault's and the perfect crystal's values are from smaller cells, with their own meshes and cutoffs.", "known_errors": "No segregation energy has been checked directly. The changes that they imply in an intrinsic fault's energy missed their check against four measured alloys of Cu and Ag, with 5 to 10% of solute: all fell, as measured, but the median error was 75% (8 mJ/m²), and the three of Cu fell too far. Wider or longer cells, or denser k-meshes, moved the energies of ten substitutional solutes in nonmagnetic elemental metals by 0.005 eV (5%) on average, and at most by 0.02. Larger cells weren't tried in compounds. A search with three times the starts and no symmetry changed one of 13 cases drawn at random, none of them an interstitial, by over 0.01 eV. That was Ni in TiN, by 0.06, which can leave its site in several directions. A metal's expansion is an estimate, corrected by the finer mesh's stress and a guessed stiffness, and can differ by 0.05 Å from its relaxed structure's. Any checks and tests that are quoted were made in another program, our DFT code, on like cells. On six nonmagnetic solutes in metals, the two programs' segregation energies differed on average by 0.005 eV (6%) in r²SCAN, and 0.006 (9%) in PBEsol and RPBE.", "doubts": ["Some of these results are doubtful; see the notes after them."], "segregation_energy_on_the_site_nearest_the_fault's_middle_eV": {"r2SCAN": -0.035, "PBEsol": -0.024, "RPBE": -0.024}, "agreement": "The methods agree on the sign. They span 0.011, or 40% of their mean size.", "sites": [{"height_ang": 0.0, "segregation_energy_eV": {"r2SCAN": -0.035, "PBEsol": -0.024, "RPBE": -0.024}, "r2SCAN": {"without_the_guest": {"stacking": "hexagonal", "neighbours_ang": "6 Al at 2.821, 6 Al at 2.838"}, "neighbours_ang": "6 Al at 2.745, 6 Al at 2.757", "move_off_the_site_ang": 0.0, "bader_charge_e": -4.9, "segregation_on_the_coarser_mesh_eV": -0.048}}, {"height_ang": -2.32, "segregation_energy_eV": {"r2SCAN": 0.238, "PBEsol": 0.253, "RPBE": 0.253}, "r2SCAN": {"without_the_guest": {"stacking": "cubic", "neighbours_ang": "9 Al at 2.820, 3 Al at 2.838"}, "neighbours_ang": "9 Al at 2.750, 3 Al at 2.758", "move_off_the_site_ang": 0.02, "bader_charge_e": -5.0, "segregation_on_the_coarser_mesh_eV": 0.218}}, {"height_ang": -4.62, "segregation_energy_eV": {"r2SCAN": 0.005}, "r2SCAN": {"without_the_guest": {"stacking": "cubic", "neighbours_ang": "9 Al at 2.820, 3 Al at 2.824"}, "neighbours_ang": "3 Al at 2.733, 9 Al at 2.750", "move_off_the_site_ang": 0.02, "bader_charge_e": -5.1, "segregation_on_the_coarser_mesh_eV": -0.028}}, {"height_ang": -6.93, "segregation_energy_eV": {"r2SCAN": 0.05}, "r2SCAN": {"without_the_guest": {"stacking": "cubic", "neighbours_ang": "12 Al at 2.822"}, "neighbours_ang": "6 Al at 2.746, 6 Al at 2.751", "move_off_the_site_ang": 0.0, "bader_charge_e": -5.1, "segregation_on_the_coarser_mesh_eV": 0.063}}, {"height_ang": -9.24, "role": "the reference", "stands_at_eV": 0.0, "r2SCAN": {"without_the_guest": {"stacking": "cubic", "neighbours_ang": "12 Al at 2.821"}, "neighbours_ang": "6 Al at 2.744, 6 Al at 2.752", "move_off_the_site_ang": 0.0, "bader_charge_e": -5.1}}], "change_in_the_fault's_energy_for_each_percent_of_those_sites_mJ_per_m2": {"about": "It's an estimate for dilute guests spread at random, with no segregation. One part sums the energies on the 5 atomic planes of Al nearest the fault, and is uncertain by about 5.8, from the reference alone. The other is from the clean fault's energies in our DFT code under biaxial strains of ±2%, as each per cent changes the lattice by −0.12%, taken as alike along all axes.", "r2SCAN": 10.4, "its_parts": {"from_the_sites": 10.5, "from_the_lattice": -0.1}}, "relaxation_volume_at_the_reference_from_the_cell's_pressure_r2SCAN_ang3": -5.7, "clean_fault_r2SCAN": {"energy_mJ_per_m2": 64.7, "expansion_along_the_normal_ang": 0.02, "volume_for_each_site_ang3": 15.91}, "perfect_crystal_r2SCAN": {"space_group": "Fm-3m (225)", "unstrained_cell_to_which_the_indices_refer": {"a_ang": 3.989, "b_ang": 3.989, "c_ang": 3.989, "alpha": 90.0, "beta": 90.0, "gamma": 90.0}, "bulk_modulus_at_fixed_shape_and_sites_GPa": 93}, "structures_r2SCAN": {"about": "The atoms are those nearest the guest, in Å from it, with z along the fault's normal.", "cell_ang": [[8.462, -4.885, 0.0], [0.0, 9.771, 0.0], [0.0, 0.0, 36.941]], "at_a_height_of_0.0_ang": ["Re 0.000 0.000 0.000", "Al -1.377 0.795 -2.238", "Al -1.377 0.795 2.238", "Al 0.000 -1.590 -2.238", "Al 0.000 -1.590 2.238", "Al 1.377 0.795 -2.238", "Al 1.377 0.795 2.238", "Al 1.352 2.403 0.000", "Al 2.757 -0.031 0.000", "Al -1.405 -2.372 0.000", "Al 1.405 -2.372 0.000", "Al -2.757 -0.031 0.000", "Al -1.352 2.403 0.000", "Al -2.878 -1.662 -2.326", "Al -2.878 -1.662 2.326", "Al 2.878 -1.662 -2.326", "Al 2.878 -1.662 2.326", "Al 0.000 3.323 -2.326", "Al 0.000 3.323 2.326", "Al 4.190 0.788 -2.295", "Al 4.190 0.788 2.295", "Al -2.777 3.234 -2.295", "Al -2.777 3.234 2.295", "Al -1.412 -4.022 -2.295", "Al -1.412 -4.022 2.295", "Al 1.412 -4.022 -2.295", "Al 1.412 -4.022 2.295", "Al 2.777 3.234 -2.295", "Al 2.777 3.234 2.295", "Al -4.190 0.788 -2.295"], "at_the_reference": ["Re 0.000 0.000 0.000", "Al 1.376 0.795 -2.237", "Al -1.376 -0.795 2.237", "Al 1.376 -0.795 2.237", "Al 0.000 -1.589 -2.237", "Al 0.000 1.589 2.237", "Al -1.376 0.795 -2.237", "Al 1.376 2.383 0.000", "Al 2.752 0.000 0.000", "Al -1.376 -2.383 0.000", "Al 1.376 -2.383 0.000", "Al -2.752 0.000 0.000", "Al -1.376 2.383 0.000", "Al 2.871 1.658 2.303", "Al -2.871 -1.658 -2.303", "Al 0.000 -3.316 2.303", "Al 2.871 -1.658 -2.303", "Al -2.871 1.658 2.303", "Al 0.000 3.316 -2.303", "Al 1.413 0.816 4.553", "Al -1.413 -0.816 -4.553", "Al 0.000 -1.632 4.553", "Al 1.413 -0.816 -4.553", "Al -1.413 0.816 4.553", "Al 0.000 1.632 -4.553", "Al -4.191 -0.791 2.283", "Al 2.781 3.234 -2.283", "Al -2.781 -3.234 2.283", "Al 4.191 0.791 -2.283", "Al -1.411 -4.025 -2.283"]}, "notes_on_the_results": {"doubts": ["The two farthest sites differ by 0.050 eV, or 21% of the largest energy near the fault, so the reference is that uncertain."]}, "run_times": ["r²SCAN relaxation of the perfect crystal, in VASP (1 atoms): 258 s on 16 vCPUs (AMD EPYC).", "r²SCAN relaxation of a fault, with single points of it and of the perfect crystal, in VASP (16 atoms): 1,008 s on 32 vCPUs (AMD EPYC).", "a search of a guest's sites and forms on the learned potential PET-MAD (192 atoms): 58 s on 16 vCPUs (Intel Xeon).", "r²SCAN runs of the wide cell without a guest, in VASP, 2 runs (192 atoms): 2,850 to 6,340 s each on 32 vCPUs (AMD EPYC).", "r²SCAN relaxation and single point of a guest at one site, in VASP, 5 runs (192 atoms): 8,218 to 49,024 s each on 32 vCPUs (AMD EPYC).", "PBEsol search for the perfect crystal's volume, in VASP (1 atoms): 50 s on 16 vCPUs (AMD EPYC).", "PBEsol single points on r²SCAN's structures, in VASP, 3 runs (192 atoms): 2,856 to 6,389 s each on 32 vCPUs (AMD EPYC).", "RPBE search for the perfect crystal's volume, in VASP (1 atoms): 55 s on 16 vCPUs (AMD EPYC).", "RPBE single points on r²SCAN's structures, in VASP, 3 runs (192 atoms): 2,569 to 4,774 s each on 32 vCPUs (AMD EPYC)."]}